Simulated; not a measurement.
{"formula": "Sc2SeS2", "space_group": "Immm", "property": "surface energy and band edges", "of": {"face": "(0 1 1)", "termination": "S, with Sc at 0.69 Å beneath it as cut"}, "method": {"name": "r²SCAN on a slab, with HSE06 for the band edges that are marked so", "program": "dft", "known_error": "In our tests on ten faces, ionisation energies were on average 0.4 eV off in HSE06 and 0.8 in r²SCAN, and up to 1.1 and 1.7 too low (MgO), and seven faces' affinities 0.3 and 0.4 eV off on average, and up to 0.9 and 1.2; the surface energy is untested."}, "notes": ["The cut breaks 8.2 Sc–S (2.58 Å) bonds per nm², for the two new faces together.", "The slab is bare and stoichiometric. A learned potential (PET-OMat) chose its cut and starting positions, from which r²SCAN relaxed it, with its middle held. A reconstruction may have been missed.", "The remaining notes are on the crystal's structure and ground state.", "The gap in r²SCAN is typically 20 to 30% too narrow, by our tests."], "structure": {"cell": {"a": 3.765, "b": 5.112, "c": 11.86}, "sites": [["Sc", "4i", 0, 0, 0.1631], ["Se", "2b", 0, 0.5, 0.5], ["S", "4j", 0.5, 0, 0.3098]], "relaxed_in": "r²SCAN", "starting_structure": "a calculated one, made by putting other elements into a structure from the Materials Project or the Crystallography Open Database and relaxing it with the learned potential PET-OMat", "slab": {"atoms": 25, "thickness_A": 23.5, "surface_cell": {"a": 3.77, "b": 6.73, "gamma": 73.7}}}, "values": {"surface_energy_J_per_m2": 0.41, "ionisation_energy_eV": 6.16, "electron_affinity_eV": 4.59, "ionisation_energy_hse06_eV": 6.47, "electron_affinity_hse06_eV": 4.34, "gap_at_face_eV": 1.57, "tensile_surface_stress_averaged_over_directions_N_per_m": 0.3, "outer_atoms_move_out_from_slab_middle_A": {"S": -0.04}}, "ground_state": {"method": "r²SCAN", "program": "dft", "energy_above_hull_meV_per_atom": 13, "magnetic_order": "none"}, "run_times": {"this_property": ["The learned potential PET-OMat, first guess at the structure, which DFT may not use (5 atoms): 8 s on 4 vCPUs (Intel Xeon).", "The learned potential PET-OMat, screening and relaxations of candidate slabs, 3 runs (at most 128 atoms): from 22 s (1 face) to 2.1 min (14 faces) on 16 vCPUs, summing to 2.8 min.", "r²SCAN relaxation in a fixed cell (15 atoms, 15 k-points, cell with vacuum, 5 steps): 14 s on 4 vCPUs (AMD EPYC 9R45).", "r²SCAN relaxation in a fixed cell, 5 runs (cell with vacuum): from 17 s (25 atoms, 15 k-points, 6 steps) to 29 s (40 atoms, 10 k-points, 6 steps) on 16 vCPUs (AMD EPYC), summing to 1.8 min.", "r²SCAN single point, 9 runs: from 3 s (5 atoms, 108 k-points) to 37 s (30 atoms, 12 k-points, cell with vacuum) on 4 vCPUs, summing to 2.7 min.", "r²SCAN single point, 3 runs (12 k-points, cell with vacuum): from 14 s (30 atoms) to 16 s (40 atoms) on 16 vCPUs (AMD EPYC), summing to 46 s.", "r²SCAN single point with band energies, 3 runs (cell with vacuum): from 26 s (25 atoms, 18 k-points, bands at 32 k-points) to 40 s (40 atoms, 12 k-points, bands at 29 k-points) on 16 vCPUs (AMD EPYC), summing to 98 s.", "r²SCAN single point with band energies (5 atoms, 72 k-points, bands at 1 k-point): 6 s on 4 vCPUs (AMD EPYC).", "HSE06 single point with band energies (5 atoms, 72 k-points, bands at 3 k-points): 8 s on 16 vCPUs (AMD EPYC).", "HSE06 single point, 3 runs (cell with vacuum): from 2.4 min (15 atoms, 8 k-points) to 8.6 min (30 atoms, 6 k-points) on 16 vCPUs (AMD EPYC), summing to 18 min.", "Together these used 6.8 vCPU-hours.", "These runs were for 3 cuts of its faces together."]}}